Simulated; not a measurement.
{"formula": "RbCON4H", "space_group": "P-1", "property": "surface energy and band edges", "of": {"face": "(0 0 1)", "termination": "O, with C at 0.34 Å beneath it as cut"}, "method": {"name": "r²SCAN on a slab, with HSE06 for the band edges that are marked so", "program": "dft", "known_error": "In our tests on ten faces, ionisation energies were on average 0.4 eV off in HSE06 and 0.8 in r²SCAN, and up to 1.1 and 1.7 too low (MgO), and seven faces' affinities 0.3 and 0.4 eV off on average, and up to 0.9 and 1.2; the surface energy is untested."}, "notes": ["The cut breaks 5.6 Rb–O (2.86 Å) bonds per nm², for the two new faces together.", "The slab is bare and stoichiometric. A learned potential (PET-OMat) chose its cut and starting positions, from which r²SCAN relaxed it, with its middle held. A reconstruction may have been missed.", "The remaining notes are on the crystal's structure and ground state.", "The gap in r²SCAN is typically 20 to 30% too narrow, by our tests."], "caution": "Some of these results are doubtful; see the notes after them.", "values": {"surface_energy_J_per_m2": 0.1, "ionisation_energy_eV": 5.55, "electron_affinity_eV": 1.39, "ionisation_energy_hse06_eV": 6.12, "electron_affinity_hse06_eV": 0.91, "gap_at_face_eV": 4.16, "tensile_surface_stress_averaged_over_directions_N_per_m": 0.0, "outer_atoms_move_out_from_slab_middle_A": {"O": -0.3}}, "structure": {"cell": {"a": 4.915, "b": 7.229, "c": 7.417, "alpha": 64.48, "beta": 72.08, "gamma": 89.65}, "sites": [["Rb", "2i", 0.1151, 0.4226, 0.2714], ["C", "2i", 0.3817, 0.9154, 0.7825], ["O", "2i", 0.3362, 0.7252, 0.8359], ["N", "2i", 0.1853, 0.0505, 0.7544], ["N", "2i", 0.3093, 0.2421, 0.6971], ["N", "2i", 0.37, 0.9677, 0.2603], ["N", "2i", 0.4257, 0.7722, 0.3104], ["H", "2i", -0.0289, 0.0243, 0.7644]], "relaxed_in": "r²SCAN", "starting_structure": "a measured one from the Crystallography Open Database", "slab": {"atoms": 48, "thickness_A": 18.9, "surface_cell": {"a": 4.92, "b": 7.23, "gamma": 89.6}}}, "ground_state": {"method": "r²SCAN", "program": "dft", "energy_above_hull_meV_per_atom": 208, "magnetic_order": "none"}, "notes_on_the_results": {"notes": ["The face is weakly bound and r²SCAN lacks long-range dispersion forces, so its surface energy may be too low.", "Another cut of this face gives 0.092 J/m²."]}, "run_times": {"this_property": ["The learned potential PET-OMat, first guess at the structure, which DFT may not use (16 atoms): 12 s on 4 vCPUs (Intel Xeon).", "The learned potential PET-OMat, screening and relaxations of candidate slabs, 3 runs (at most 128 atoms): from 2.9 min (1 face) to 10 min (14 faces) on 16 vCPUs (AMD EPYC), summing to 16 min.", "r²SCAN relaxation in a fixed cell, 8 runs (12 k-points, cell with vacuum): from 13 s (48 atoms, 2 steps) to 26 s (32 atoms, 20 steps) on 16 vCPUs, summing to 2.4 min.", "r²SCAN single point, 8 runs (15 k-points, cell with vacuum): from 9 s (32 atoms) to 28 s (48 atoms) on 16 vCPUs, summing to 2.0 min.", "r²SCAN single point, 7 runs: from 16 s to 44 s (both of those: 32 atoms, 6 k-points, cell with vacuum) on 4 vCPUs, summing to 3.2 min.", "r²SCAN single point with band energies, 4 runs (48 atoms, 15 k-points, bands at 29 k-points, cell with vacuum): 22 to 34 s each on 16 vCPUs (AMD EPYC), summing to 1.8 min.", "r²SCAN single point with band energies, 2 runs (16 atoms, bands at 1 k-point): 15 s (36 k-points) and 30 s (45 k-points) on 4 vCPUs (Intel Xeon).", "HSE06 single point with band energies (16 atoms, 36 k-points, bands at 3 k-points): 11 s on 16 vCPUs (AMD EPYC).", "HSE06 single point, 4 runs (32 atoms, 6 k-points, cell with vacuum): 21 to 26 s each on 16 vCPUs, summing to 93 s.", "Together these used 6.7 vCPU-hours.", "These runs were for 4 cuts of its faces together."]}}